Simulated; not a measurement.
{"formula": "Mn3Nb(PO4)4", "space_group": "P1", "property": "relaxed structure and formation energy", "method": {"name": "r²SCAN+U (U = 1.7 eV on Mn)", "program": "dft", "known_error": "On oxides and halides with a U in our tests, it missed measured formation enthalpies by 0.03 eV per atom and volumes by 1% on average. Its competing phases and elements may have used any of our builds. Put on one zero, their energies agreed within 0.13 meV per atom in nine of ten, but about one magnetic run in fifty ended in another state."}, "notes": ["DFT took every step of the relaxation. No distortion of lower symmetry was looked for, except any that an order of spins or orbitals brings, so the crystal may be unstable against one.", "The hull is built from a list of measured and predicted phases of these elements, in the same method. Most of those were relaxed by a learned potential and then loosely by DFT, which in a few left the potential's cell as it was.", "The energies of the metals with a U, and of O₂, F₂ and Cl₂, each have a shift that is fitted to measured formation enthalpies.", "A label such as Mn1 counts that element's sites, in the structure's order.", "The formation energy is relative to Mn's fitted energy, bcc Nb, black P (measured enthalpies usually start from red P or else from white P, which lies higher) and O₂'s fitted energy.", "Its gap is called direct or indirect in the zone of the magnetic cell, which is twice as large as the crystal's primitive cell and folds its bands.", "In our tests on oxides, the gap in r²SCAN with a U missed measured ones by 0.5 eV on average, and was about as often too wide as too narrow.", "r²SCAN+U can choose the wrong magnetic order, or give one to a crystal that really has none."], "caution": "Some of these results are doubtful; see the notes after them.", "structure": {"cell": {"a": 4.954, "b": 6.01, "c": 9.939, "alpha": 89.54, "beta": 88.68, "gamma": 89.56}, "sites": [["Mn", "1a", 0, 0, 0], ["Mn", "1a", 0.1394, 0.4854, 0.4407], ["Mn", "1a", 0.503, 0.4877, 0.947], ["Nb", "1a", 0.6326, 0.9805, 0.5071], ["P", "1a", 0.2264, 0.9862, 0.3189], ["P", "1a", 0.4768, 0.9753, 0.8244], ["P", "1a", 0.646, 0.4791, 0.6388], ["P", "1a", 0.9529, 0.4956, 0.1236], ["O", "1a", 0.2454, 0.9928, 0.1717], ["O", "1a", 0.2611, 0.4816, 0.0937], ["O", "1a", 0.3306, 0.176, 0.8851], ["O", "1a", 0.3362, 0.7682, 0.8848], ["O", "1a", 0.3493, 0.4816, 0.6138], ["O", "1a", 0.3779, 0.177, 0.3942], ["O", "1a", 0.3822, 0.79, 0.3907], ["O", "1a", 0.4153, 0.9756, 0.6646], ["O", "1a", 0.7264, 0.4797, 0.7839], ["O", "1a", 0.7779, 0.9769, 0.827], ["O", "1a", 0.7854, 0.2731, 0.5641], ["O", "1a", 0.7871, 0.6825, 0.5614], ["O", "1a", 0.8, 0.3051, 0.0514], ["O", "1a", 0.8178, 0.7048, 0.0668], ["O", "1a", 0.9228, 0.475, 0.2764], ["O", "1a", 0.9339, 0.9815, 0.3764]], "relaxed_in": "r²SCAN+U (U = 1.7 eV on Mn)", "before_relaxation": {"source": "a calculated one from the Materials Project", "space_group": "Pm", "cell": {"a": 5.08, "b": 6.073, "c": 10.215, "beta": 90.02}, "sites": [["Mn", "1a", 0, 0, 0], ["Mn", "1a", 0.4415, 0, 0.5114], ["Mn", "1b", 0.5253, 0.5, 0.9585], ["Nb", "1b", 0.9452, 0.5, 0.4508], ["P", "1a", 0.5745, 0, 0.8291], ["P", "1a", 0.9163, 0, 0.3244], ["P", "1b", 0.0588, 0.5, 0.126], ["P", "1b", 0.3673, 0.5, 0.6322], ["O", "1a", 0.2098, 0, 0.3469], ["O", "1a", 0.2808, 0, 0.853], ["O", "1a", 0.6399, 0, 0.6829], ["O", "1a", 0.8178, 0, 0.1867], ["O", "1b", 0.1165, 0.5, 0.2844], ["O", "1b", 0.3414, 0.5, 0.7769], ["O", "1b", 0.6576, 0.5, 0.5844], ["O", "1b", 0.7616, 0.5, 0.1192], ["O", "2c", 0.1993, 0.2976, 0.0665], ["O", "2c", 0.2141, 0.3073, 0.5591], ["O", "2c", 0.7218, 0.1961, 0.9029], ["O", "2c", 0.7844, 0.2041, 0.404]]}}, "values": {"formation_energy_eV_per_atom": -2.46, "energy_above_hull_meV_per_atom": 69, "band_gap_eV": 0.56, "gap_is_direct": false, "least_direct_gap_eV": 0.58, "density_g_per_cm3": 3.58, "volume_Å3_per_atom": 12.32, "magnetic_order": "antiferromagnetic", "kind_of_order_is_decided_in_this_method": true, "net_moment_μB_per_formula_unit": 0.0, "dimensions_of_bonding": 3, "is_polar": true, "nearest_neighbours_Å": {"P–O": 1.46, "Mn–O": 1.87, "Nb–O": 1.88}, "neighbours": {"Mn1": "6 O at 2.07 to 2.43 Å [MnO₆ octahedron, uneven bonds, angles 63 to 117°]", "Mn2": "6 O at 1.98 to 2.47 Å [MnO₆ octahedron, uneven bonds, angles 61 to 111°]", "Mn3": "6 O at 1.87 to 2.39 Å", "Nb": "6 O at 1.88 to 2.07 Å", "P1, P2, P3 and P4": "4 O at 1.46 to 1.62 Å", "O1, O5, O9, O10 and O15": "1 P at 1.46 to 1.53 Å and 1 Mn at 1.94 to 2.12 Å (P–O–Mn 124 to 141°)", "O2": "1 P at 1.55 Å and 1 Mn at 1.87 Å (P–O–Mn 139°)", "O3 and O13": "1 P at 1.52 to 1.57 Å and 2 Mn at 2.11 to 2.24 Å", "O4 and O14": "1 P at 1.53 to 1.54 Å and 2 Mn (1 at 1.97 to 2.09 and 1 at 2.39 to 2.43 Å)", "O6, O7, O11 and O12": "1 P at 1.58 to 1.60 Å, 1 Nb at 2.01 to 2.07 Å and 1 Mn at 2.24 to 2.47 Å", "O8 and O16": "1 P at 1.55 to 1.62 Å and 1 Nb at 1.88 to 1.96 Å (P–O–Nb 134 to 160°)"}, "shortest_distances_of_other_pairs_Å": {"Mn–Mn": 3.85, "Mn–Nb": 3.93}, "lowest_mixture_of_other_formulas": [{"formula": "Mn2P2O7", "space_group": "C2/m", "share_of_atoms": 0.458, "formation_energy_eV_per_atom": -2.459}, {"formula": "NbO(PO4)", "space_group": "P2_1/c", "share_of_atoms": 0.292, "formation_energy_eV_per_atom": -2.8, "structure_is_from": "the Materials Project"}, {"formula": "MnPO4", "space_group": "P2_1/c", "share_of_atoms": 0.25, "formation_energy_eV_per_atom": -2.34, "structure_is_by_analogy": true}], "energy_above_that_mixture_meV_per_atom": 69}, "notes_on_the_results": {"notes": ["The crystal's relaxation began in space group Pm with 24 atoms in the primitive cell, and didn't keep that symmetry.", "Through their 6 O, Mn1 and Mn3 each share an edge with 1 P, and corners with 4 Mn (Mn–O–Mn 124 to 130°) and 4 P. Through its 6 O, Mn2 shares an edge with 1 P, and corners with 4 Nb and 4 P. Through its 6 O, Nb shares an edge with 1 P, and corners with 4 Mn and 4 P. Through its 4 O, each P shares edges with 0 to 1 Mn and 0 to 1 Nb, and corners with 2 to 4 Mn and 0 to 2 Nb.", "No other structure of this formula was found to lie lower.", "Occupations of the d shells' natural orbitals, out of 1 for each spin, with U = 1.7 eV on Mn: Mn3, majority 1.00 × 2, 0.99 × 2, 0.45 and minority 0.21, 0.11, 0.08, 0.07, 0.06; Mn2, majority 1.00 × 3, 0.99, 0.96 and minority 0.10, 0.05, 0.04, 0.03, 0.02; Mn1, majority 1.00 × 2, 0.99, 0.98, 0.97 and minority 0.09, 0.07, 0.03 × 2, 0.02.", "The electrons with a U may settle in several states, and this is the lowest that a search found in this cell."]}, "run_times": {"relaxation_and_ground_state": ["The learned potential PET-OMat, first guess at the structure, which DFT may not use (24 atoms): 14 s on 4 vCPUs (AMD EPYC).", "r²SCAN+U single point, 133 runs (spin-polarised): from 12 s (24 atoms, 48 k-points, light settings) to 2.3 min (48 atoms, 64 k-points) on 16 vCPUs (AMD EPYC), summing to 77 min.", "r²SCAN+U search for the lowest filling of the orbitals, 3 runs (24 atoms, spin-polarised, light settings): from 31 s to 59 s (both of those: 8 k-points) on 4 vCPUs (AMD EPYC), summing to 2.4 min.", "r²SCAN+U search for the lowest filling of the orbitals, 2 runs (48 atoms, spin-polarised, light settings): 17 s (6 k-points) and 19 s (9 k-points) on 16 vCPUs (AMD EPYC).", "r²SCAN+U relaxation, 16 runs (spin-polarised): from 31 s (24 atoms, 36 k-points, 8 steps) to 5.5 min (48 atoms, 36 k-points, 16 steps) on 16 vCPUs (AMD EPYC), summing to 36 min.", "r²SCAN+U single point with band energies, 2 runs (48 atoms, 64 k-points, spin-polarised): 2.3 min (bands at 30 k-points) and 4.6 min (bands at 154 k-points) on 16 vCPUs (AMD EPYC).", "Together these used 32 vCPU-hours."]}}